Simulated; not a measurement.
{"formula": "FeIrBr6", "space_group": "P-31c", "property": "effective masses", "method": {"name": "r²SCAN+U+rVV10 without spin–orbit coupling or phonons, as the bare bands' conductivity masses, averaged over each edge's carriers at 300 K", "program": "The DFT code and BoltzTraP2 26.3.1"}, "notes": ["A carrier's mass is the harmonic mean over directions.", "The distance to the next band is the least at one k-point, among the states within 0.1 eV of the edge.", "Spin–orbit coupling on its heavy atoms can change the masses markedly.", "The moments are held in their order, which a real crystal may have lost at 300 K. Another order, even of nearly the same energy, can halve or double a heavy mass.", "Values are capped at 50 mₑ. A heavier mass is only rough, and the interpolation's noise can make it far too light.", "These masses can depend strongly on the U, and with the same U two codes differed by a quarter in one of our tests. Real carriers in such a crystal may hop as small polarons, which are left out.", "Coordinates of k are in the reciprocal axes of the conventional cell.", "The remaining notes are on the crystal's structure and ground state.", "In our tests on five chlorides and bromides, the gap in r²SCAN with a U was up to 1.5 eV too narrow.", "With spin–orbit coupling a gap in r²SCAN+U+rVV10 is usually too narrow, so it needn't be nearer the real one than the gap without.", "r²SCAN+U+rVV10 can choose the wrong magnetic order, or give one to a crystal that really has none."], "caution": "Some of these results are doubtful; see the notes after them.", "structure": {"cell": {"a": 6.374, "c": 12.084}, "sites": [["Fe", "2a", 0, 0, 0.25], ["Ir", "2c", "1/3", "2/3", 0.25], ["Br", "12i", 0.0205, 0.3412, 0.1313]], "relaxed_in": "r²SCAN+U+rVV10 (U = 2.5 eV on Fe)", "starting_structure": "a calculated one, made by putting other elements into a structure from the Materials Project or the Crystallography Open Database and relaxing it with the learned potential PET-OMat"}, "values": {"electron_mass_mₑ": 27, "electron_masses_by_direction_mₑ": {"in the ab plane": 19, "along c": "over 50"}, "electron_density_of_states_mass_mₑ": 22, "effective_density_of_conduction_states_at_300_K_per_cm3": 2.6e+21, "conduction_bottom_at": "near k = (0.2, 0.18, 0.37)", "distance_to_the_next_conduction_band_of_its_spin_eV": 0.0, "hole_mass_mₑ": 4.2, "hole_masses_by_direction_mₑ": {"in the ab plane": 3.9, "along c": 5.1}, "hole_density_of_states_mass_mₑ": 9.0, "effective_density_of_valence_states_at_300_K_per_cm3": 6.8e+20, "valence_top_at": "near k = (0.5, 0, 0.13)", "distance_to_the_next_valence_band_of_its_spin_eV": 0.0}, "ground_state": {"method": "r²SCAN+U+rVV10", "program": "dft", "energy_above_hull_meV_per_atom": 0, "magnetic_order": "antiferromagnetic"}, "notes_on_the_results": {"notes": ["Electrons, whose edge lies at a point near k = (0.2, 0.18, 0.37): 19.2 mₑ in the ab plane and 120 along c, with a harmonic mean of 26.6. Their density-of-states mass, with all bands and valleys, is 22.0 mₑ. At the edge's own wavevector, the next band of its spin lies 0.08 eV higher. Among the states within 0.1 eV of the edge, that vertical distance falls to zero.", "HSE06 puts the conduction bottom at Γ, so the electrons' masses may differ from these.", "HSE06 puts the valence top at M, so the holes' masses may differ from these."], "on_the_method": {"known_error": "We have no test on magnets or on bands as narrow as its electrons' and holes', whose masses depend strongly on the functional and the U, and whose real carriers often hop as small polarons."}}, "run_times": {"this_property": ["r²SCAN+U+rVV10 single point with band energies, 6 runs (16 atoms, 108 k-points, spin-polarised): from 14 s (bands at 2 k-points) to 2.1 min (bands at 320 k-points) on 16 vCPUs, summing to 6.4 min.", "BoltzTraP2, band interpolation and Boltzmann transport (16 atoms, 22 bands, 326 irreducible k-points): 8 s on 4 vCPUs (AMD EPYC).", "Together these used 1.7 vCPU-hours."]}}